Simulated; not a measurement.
{"formula": "La4Sb2O", "space_group": "I4/mmm", "property": "relaxed structure and formation energy", "method": {"name": "r²SCAN+rVV10", "program": "dft"}, "notes": ["A learned potential took the relaxation's first steps, and DFT finished it. No distortion of lower symmetry was looked for, except any that an order of spins or orbitals brings, so the crystal may be unstable against one.", "The values with spin–orbit coupling rest on a further run, with no atom moved. All the others leave it out.", "The hull is built from a list of measured and predicted phases of these elements, in the same method. Most of those were relaxed by a learned potential and then loosely by DFT, which in a few left the potential's cell as it was.", "The states at the Fermi level are averaged over about 0.1 eV.", "A label such as La1 counts that element's sites, in the structure's order.", "The formation energy is relative to double hcp La, rhombohedral Sb and O₂ molecules.", "Our list of phases has no other structure of this formula, so none was compared."], "values": {"formation_energy_eV_per_atom": -1.745, "energy_above_hull_meV_per_atom": 78, "cohesive_energy_eV_per_atom": 5.37, "band_gap_eV": 0.0, "states_at_fermi_level_per_eV_per_atom": 0.74, "unenhanced_sommerfeld_coefficient_mJ_per_K2_per_mol_of_atoms": 1.75, "density_g_per_cm3": 6.72, "volume_Å3_per_atom": 28.77, "magnetic_order": "none", "formation_energy_with_spin_orbit_eV_per_atom": -1.746, "band_gap_with_spin_orbit_eV": 0.0, "states_at_fermi_level_with_spin_orbit_per_eV_per_atom": 0.74, "dimensions_of_bonding": 3, "is_polar": false, "nearest_neighbours_Å": {"La–O": 2.39, "La–Sb": 3.28}, "neighbours": {"La1": "2 O at 2.39 Å (180° apart), 8 La (4 at 3.38 and 4 at 3.92 Å) and 4 Sb at 3.42 Å", "La2": "1 O at 3.11 Å, 5 Sb (1 at 3.28 and 4 at 3.44 Å) and 4 La at 3.92 Å", "Sb": "9 La (1 at 3.28, 4 at 3.42 and 4 at 3.44 Å)", "O": "6 La (4 at 2.39 and 2 at 3.11 Å)"}, "lowest_mixture_of_other_formulas": [{"formula": "La2Sb", "space_group": "I4/mmm", "share_of_atoms": 0.5, "formation_energy_eV_per_atom": -1.091, "structure_is_from": "the Materials Project"}, {"formula": "La9Sb5O5", "space_group": "P4/n", "share_of_atoms": 0.452, "formation_energy_eV_per_atom": -2.494, "structure_is_from": "the Materials Project"}, {"formula": "LaO", "space_group": "Fm-3m", "share_of_atoms": 0.048, "formation_energy_eV_per_atom": -3.13, "structure_is_from": "the Materials Project"}], "energy_above_that_mixture_meV_per_atom": 78}, "structure": {"cell": {"a": 4.773, "c": 17.682}, "sites": [["La", "4c", 0, 0.5, 0], ["La", "4e", 0, 0, 0.1757], ["Sb", "4e", 0, 0, 0.3612], ["O", "2a", 0, 0, 0]], "relaxed_in": "r²SCAN+rVV10", "before_relaxation": {"source": "a calculated one from the Alexandria database", "space_group": "I4/mmm", "cell": {"a": 4.808, "c": 17.622}, "sites": [["La", "4c", 0, 0.5, 0], ["La", "4e", 0, 0, 0.1741], ["Sb", "4e", 0, 0, 0.3606], ["O", "2a", 0, 0, 0]]}}, "notes_on_the_results": {"notes": ["No lower state came from starting with parallel or opposed spins. The first, coarse run had moments, which died in the relaxation."], "on_the_method": {"known_error": "On compounds with a large volume per atom in our tests, it missed measured formation enthalpies by 0.06 eV per atom and volumes by 1.7% on average. Its competing phases and elements may have used any of our builds. Put on one zero, their energies agreed within 0.13 meV per atom in nine of ten, but about one magnetic run in fifty ended in another state."}}, "run_times": {"relaxation_and_ground_state": ["The learned potential PET-MAD, first guess at the structure, which DFT may not use (7 atoms): 13 s on 4 vCPUs (AMD EPYC).", "r²SCAN+rVV10 single point, 8 runs (7 atoms): from 5 s (200 k-points, light settings) to 13 s (243 k-points, spin-polarised, light settings) on 4 vCPUs (AMD EPYC), summing to 82 s.", "r²SCAN+rVV10 single point, 4 runs (14 atoms, 100 k-points, spin-polarised, light settings): 10 to 12 s each on 16 vCPUs (AMD EPYC), summing to 42 s.", "r²SCAN+rVV10 relaxation, 2 runs (7 atoms, 243 k-points, spin-polarised, 9 steps): 20 to 25 s each on 16 vCPUs (AMD EPYC).", "r²SCAN+rVV10 single point with band energies (7 atoms, 243 k-points, bands at 127 k-points): 5 s on 16 vCPUs (AMD EPYC).", "r²SCAN+rVV10 single point with density of states (7 atoms, 147 k-points, 1,176-point k-mesh for the density of states): 6 s on 16 vCPUs (AMD EPYC).", "r²SCAN+rVV10+SOC single point with density of states (7 atoms, 147 k-points, 1,176-point k-mesh for the density of states): 23 s on 16 vCPUs (AMD EPYC).", "Together these used 39 vCPU-minutes."]}}